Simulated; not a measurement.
{"formula": "RbSnClF2", "space_group": "Cm", "property": "refractive index and optical absorption", "method": {"name": "r²SCAN+rVV10 by independent particles, moved to HSE06's gap, without excitons, local fields, phonons or spin–orbit coupling", "program": "dft", "known_error": "In our tests on 54 crystals with direct gaps over 1.2 eV, it missed the refractive index measured below the gap by 3% on average, while Abbe numbers were about a quarter too high, and absorption near the edge was often only half the measured."}, "notes": ["The onsets rest on HSE06's gap, which is too narrow in such halides, and leave out excitons, which lower a real edge and so take back part of that error. In our tests on five, that gap lay from 1.5 eV under the measured edge of absorption to 0.3 above it.", "Coordinates of k are in the reciprocal axes of the conventional cell.", "The remaining notes are on the crystal's structure and ground state.", "The gap of a halide in r²SCAN+rVV10 is typically 25 to 35% too narrow, by our tests."], "caution": "Some of these results are doubtful; see the notes after them.", "values": {"refractive_index_at_long_wavelengths": 1.72, "electronic_permittivity": 2.95, "refractive_index_at_589_nm": 1.76, "refractive_index_at_589_nm_by_polarisation": {"perpendicular to the bc plane": 1.69, "along b": 1.71, "along c": 1.88}, "birefringence_at_long_wavelengths": 0.151, "birefringence_at_589_nm": 0.182, "abbe_number": 23, "onset_of_direct_absorption_at_1_per_μm_eV": 4.78, "onset_above_band_gap_eV": 0.3, "onset_of_direct_absorption_at_10_per_μm_eV": 5.04, "direct_absorption_at_589_nm_per_μm": 0, "efficiency_of_an_ideal_solar_cell_0.5_μm_thick_by_direct_absorption_percent": 0.0}, "structure": {"cell": {"a": 6.671, "b": 6.633, "c": 5.882, "beta": 108.81}, "sites": [["Rb", "2a", 0, 0, 0], ["Sn", "2a", 0.4144, 0, 0.6223], ["Cl", "2a", 0.5151, 0, 0.0935], ["F", "4b", 0.1506, 0.2814, 0.7023]], "relaxed_in": "r²SCAN+rVV10", "starting_structure": "a calculated one, made by putting other elements into a structure from the Materials Project or the Crystallography Open Database and relaxing it with the learned potential PET-OMat"}, "ground_state": {"method": "r²SCAN+rVV10", "program": "dft", "energy_above_hull_meV_per_atom": 53, "magnetic_order": "none"}, "notes_on_the_results": {"notes": ["Every transition is moved up by 0.64 eV, which makes the least direct gap 4.75 eV, as in HSE06. The band gap in HSE06 is 4.48 eV, and without phonons nothing is absorbed between the two.", "The transition across r²SCAN+rVV10's least direct gap, at the zone-boundary point k = (1, 0, −0.5), is allowed: its Kane energy 2|p|²/m is 1.70 eV, as a mean over polarisations.", "Some polarisation reaches 1 per μm at 4.75 eV, and at 5.01 eV all of them do, a spread of 0.26 eV. The first polarisation lies along b and the last at 36° from a, 90° apart.", "Up to 12 eV, the mean ε₂, smoothed by 0.1 eV, has 5 peaks, of which the lowest in energy and the most prominent are 5.9 at 5.2 eV, 2.2 at 6.8 eV, 2.6 at 7.6 eV and 2.5 at 10.3 eV.", "Spin–orbit coupling, which is left out, narrows the least direct gap by 0.07 eV, and may move the onsets by as much.", "The remaining notes are on the crystal's structure and ground state.", "The crystal's relaxation moved far from the starting structure."]}, "run_times": {"this_property": ["HSE06 single point with band energies (5 atoms, 45 k-points, bands at 6 k-points): 7 s on 16 vCPUs (AMD EPYC).", "r²SCAN+rVV10 single point with independent-particle optics (5 atoms, 144 k-points, 46 bands, k·p interpolation between the k-points): 38 s on 4 vCPUs (Intel Xeon).", "r²SCAN+rVV10 single point with independent-particle optics (5 atoms, 144 k-points, 1 k-point for the optics, 13 empty bands): 25 s on 4 vCPUs (Intel Xeon).", "Together these used 6.1 vCPU-minutes."]}}